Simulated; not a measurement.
{"formula": "K4InNp3Se8", "space_group": "R-3m", "property": "plasma frequency and Fermi velocity", "method": {"name": "r²SCAN+rVV10", "program": "The DFT code and BoltzTraP2 26.3.1", "known_error": "In our tests on 28 metals, its plasma frequencies missed the measured ones by 13% in the median and were mostly too high, most of all in the magnets Fe and FeSn, at 1.7 and 2.6 times the measured."}, "notes": ["BoltzTraP2 interpolated the bands from 146 irreducible k-points. The sums over the Fermi surface are at 300 K, without spin–orbit coupling. The plasma frequency is Drude's, unscreened. All electrons are taken to have one mean free path λ, which isn't calculated. Correlations that make electrons heavier are left out.", "In reality an actinide's 5f bands are much changed by spin–orbit coupling and by correlation, which are left out, so these figures are only a rough guide wherever those bands reach the Fermi level.", "These are the figures of the magnetic order that is given, and can change much with that order.", "The remaining notes are on the crystal's structure and ground state.", "A partly filled 5f shell has several states in r²SCAN, and a calculation can end in one that is up to 0.1 eV per atom above the lowest, with another gap and another ranking of the magnetic orders.", "The ground state's moments on neptunium are the spins alone, without the orbital moments that spin–orbit coupling brings. The real moments on neptunium, and their order, may be quite different, or they may vanish.", "r²SCAN puts the filled 5f levels of neptunium too high and the empty ones too low, which can close a gap, and then makes its magnetic order unreliable.", "r²SCAN+rVV10 can give a metal moments that are too large, or that the real one lacks, and can choose the wrong order."], "caution": "Some of these results are doubtful; see the notes after them.", "structure": {"cell": {"a": 8.525, "c": 22.619}, "sites": [["K", "3a", 0, 0, 0], ["K", "9e", 0.5, 0, 0], ["In", "3b", 0, 0, 0.5], ["Np", "9d", 0.5, 0, 0.5], ["Se", "6c", 0, 0, 0.2379], ["Se", "18h", 0.1719, 0.8281, 0.0974]], "relaxed_in": "r²SCAN+rVV10", "starting_structure": "a calculated one from the Alexandria database"}, "values": {"plasma_frequency_eV": 0.51, "rms_fermi_velocity_1e5_m_per_s": 1.72, "resistivity_times_mean_free_path_1e-16_ohm_m2": 476, "lowest_plasma_frequency_eV": 0.24, "highest_plasma_frequency_eV": 0.6, "resistivity_times_mean_free_path_along_best_axis_1e-16_ohm_m2": 345, "resistivity_times_mean_free_path_along_worst_axis_1e-16_ohm_m2": null, "spin_polarisation_of_current_percent": -5}, "ground_state": {"method": "r²SCAN+rVV10", "program": "dft", "energy_above_hull_meV_per_atom": 35, "magnetic_order": "ferromagnetic", "kind_of_order_is_decided_in_this_method": false}, "notes_on_the_results": {"notes": ["The plasma frequency is 0.60 eV in the ab plane and 0.24 along c, with a root mean square of 0.51.", "The resistivity times λ is 345 × 10⁻¹⁶ Ω m² in the ab plane and 1900 along c, with a harmonic mean of 476. A product of over 999 isn't given as a value, since it is only rough, and the k-mesh's noise can make it far too low.", "The mean plasma frequency is 0.35 eV for the majority spin and 0.37 eV for the minority spin, which add in squares. In these sums the two spins have 0.09 and 0.01 states per eV and atom, with root-mean-square velocities of 1.25 and 3.97 × 10⁵ m/s. With one relaxation time, the current's spin polarisation is 5%, in favour of the minority spin.", "In this method it has few carriers, whose number rests on a slight overlap of the bands, so these figures are only rough.", "The remaining notes are on the crystal's structure and ground state.", "The magnetic order is undecided, since the lowest states are too close to rank with confidence.", "The ground state's bands, in r²SCAN+rVV10, touch or overlap only slightly, and that functional can close a real gap.", "Spin–orbit coupling takes the ground state's density of states at the Fermi level from 0.11 to 0.24 per eV per atom."]}, "run_times": {"this_property": ["r²SCAN+rVV10 single point with band energies, with its SCF unconverged, 10 runs (16 atoms, 8×8×8 k-mesh, spin-polarised): from 4.0 min to 20 min (both of those: bands at 28 k-points) on 16 vCPUs, summing to 1.7 h.", "r²SCAN+rVV10 single point with band energies, 5 runs (16 atoms, 8×8×8 k-mesh, spin-polarised): from 5.4 min (bands at 28 k-points) to 11 min (bands at 55 k-points) on 32 vCPUs, summing to 38 min.", "BoltzTraP2, band interpolation and Boltzmann transport, 3 runs (16 atoms, 11 bands): from 3 s (28 irreducible k-points) to 3 s (146 irreducible k-points) on 4 vCPUs (AMD EPYC), summing to 9 s.", "Together these used 47 vCPU-hours."]}}